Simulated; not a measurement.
{"formula": "Lu2Zn17", "space_group": "P6_3/mmc", "property": "plasma frequency and Fermi velocity", "method": {"name": "r²SCAN", "program": "The DFT code and BoltzTraP2 26.3.1", "known_error": "In our tests on 28 metals, its plasma frequencies missed the measured ones by 13% in the median and were mostly too high, most of all in the magnets Fe and FeSn, at 1.7 and 2.6 times the measured."}, "notes": ["BoltzTraP2 interpolated the bands from 3718 irreducible k-points. The sums over the Fermi surface are at 300 K, without spin–orbit coupling. The plasma frequency is Drude's, unscreened. All electrons are taken to have one mean free path λ, which isn't calculated. Correlations that make electrons heavier are left out."], "values": {"plasma_frequency_eV": 4.14, "rms_fermi_velocity_1e5_m_per_s": 6.49, "resistivity_times_mean_free_path_1e-16_ohm_m2": 20.1, "lowest_plasma_frequency_eV": 4.08, "highest_plasma_frequency_eV": 4.25, "resistivity_times_mean_free_path_along_best_axis_1e-16_ohm_m2": 19.4, "resistivity_times_mean_free_path_along_worst_axis_1e-16_ohm_m2": 20.4}, "structure": {"cell": {"a": 8.798, "c": 8.592}, "sites": [["Lu", "2b", 0, 0, 0.25], ["Lu", "2c", "1/3", "2/3", 0.25], ["Zn", "4f", "1/3", "2/3", 0.6002], ["Zn", "6g", 0.5, 0, 0], ["Zn", "12j", 0.3657, 0.0368, 0.25], ["Zn", "12k", 0.162, 0.324, 0.0208]], "relaxed_in": "r²SCAN", "starting_structure": "a calculated one from the Materials Project"}, "ground_state": {"method": "r²SCAN", "program": "dft", "energy_above_hull_meV_per_atom": 0, "magnetic_order": "none"}, "notes_on_the_results": {"notes": ["The plasma frequency is 4.08 eV in the ab plane and 4.25 along c, with a root mean square of 4.14. On their own k-mesh, these sums have 0.24 states per eV and atom at the Fermi level.", "The resistivity times λ is 20.4 × 10⁻¹⁶ Ω m² in the ab plane and 19.4 along c, with a harmonic mean of 20.1."]}, "run_times": {"this_property": ["r²SCAN single point with band energies, 19 runs (38 atoms, 5×5×5 k-mesh): from 34 s (bands at 24 k-points) to 9.8 min (bands at 680 k-points) on 16 vCPUs (Intel Xeon), summing to 97 min.", "BoltzTraP2, band interpolation and Boltzmann transport, 6 runs (38 atoms, 9 bands): from 5 s (24 irreducible k-points) to 24 s (1,360 irreducible k-points) on 4 vCPUs (AMD EPYC), summing to 55 s.", "BoltzTraP2, band interpolation and Boltzmann transport (38 atoms, 9 bands, 3,718 irreducible k-points): 93 s on 32 vCPUs (Intel Xeon).", "Together these used 27 vCPU-hours."]}}